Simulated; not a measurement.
{"material": "amorphous Si₆₉La₂₅Sr₆ oxynitride with 34% N", "family": "silicate, aluminate and oxynitride glasses", "design": {"Al": 0, "Mg": 0, "Sr": 6, "La": 25, "Y": 0, "Sc": 0, "Ta": 0, "Ti": 0, "nitrogen": 34}, "nominal_atomic_percent": {"Si": 27.05, "La": 9.8, "Sr": 2.35, "O": 40.13, "N": 20.67}, "method": "A learned potential (a NEP fitted to r²SCAN) cooled 16 melts of about 400 atoms from 3992 K at 7 K/ps in LAMMPS. Anions were kept from pairing in the melts, and any percentage of N in the name is of the anions. The densities and neighbours are the potential's, at 300 K, over the 16 that stayed amorphous. The mean coordination counts the anions around a cation, which lie within 3.2 Å of La, 2.1 Å of Si and 3.3 Å of Sr, or 0.1 Å more for nitrogen. The neighbours are counted in the same way. The rest are means over small cells, which the potential quenched faster. r²SCAN in the DFT code relaxed the atoms without spin, in a cell whose volume the potential had set, and HSE06 was run on the result. A gap lies between a cell's highest filled and lowest empty levels at Γ, so tail and defect states count. The formation energy is from the elements' crystals and O₂ and N₂ molecules, with no correction. The quench is many orders of magnitude faster than any real melt's, and the glass has no hydrogen or pores, so a deposited film may be denser or lighter. This composition may crystallise, unmix or lose nitrogen when it is really melted.", "check_against_measurements": {"summary": "This method's density was compared with 56 measurements on bulk silicate, aluminate and oxynitride glasses, of which 23 were new after the potential's last refit. It was 4% low on average and 11% low at worst, in the only glass with Ta, and a change between two glasses was off by 3.7% (root mean square). Only one glass had Ti, and every one with nitrogen also had Mg, Sr, Sc, Y or La. The number density is the same quantity over the known mean mass, so it has the same errors. No deposited film was compared, and nor was any gap, formation energy or coordination number.", "properties": {"density": {"bar": "met", "least_change_taken_as_resolved": "8%"}, "number density": {"bar": "met", "least_change_taken_as_resolved": "8%"}}}, "density_g_per_cm3": {"mean": 3.883, "standard_error": 0.011}, "atoms_per_nm3": {"mean": 71.76, "standard_error": 0.228}, "mean_coordination": {"mean": 4.953, "standard_error": 0.01}, "formation_energy_ev_per_atom": {"mean": -2.48, "standard_error": 0.016}, "r2scan_gap_ev": {"mean": 3.291, "standard_error": 0.061}, "hse06_gap_ev": {"mean": 4.361, "standard_error": 0.081}, "each_glass_density_g_per_cm3": [3.919, 3.897, 3.833, 3.944, 3.927, 3.926, 3.89, 3.802, 3.934, 3.908, 3.817, 3.863, 3.871, 3.861, 3.869, 3.867], "neighbours": {"La": {"O": {"number": 5.018, "distance_angstrom": 2.579}, "N": {"number": 2.035, "distance_angstrom": 2.707}}, "Si": {"O": {"number": 2.178, "distance_angstrom": 1.653}, "N": {"number": 1.824, "distance_angstrom": 1.725}}, "Sr": {"O": {"number": 5.273, "distance_angstrom": 2.697}, "N": {"number": 1.867, "distance_angstrom": 2.855}}}, "small_cells": {"asked": 6, "relaxed": 6, "with_hse06": 6, "whose_relaxation_ended_early": 0, "with_crystalline_order": 0}, "run_times": ["a learned potential's quench at 7 K/ps in LAMMPS, 4 melts to a run, 4 runs (398 to 401 atoms): 4,131 to 4,451 s each on 4 vCPUs (AMD EPYC).", "a learned potential's quench of 6 small cells in LAMMPS (79 atoms): 230 s on 4 vCPUs (AMD EPYC).", "r²SCAN relaxation, 6 runs (77 to 79 atoms): 23 to 55 s each on 16 vCPUs (AMD EPYC, Intel Xeon).", "r²SCAN single point, 6 runs (77 to 79 atoms): 6 to 23 s each on 16 vCPUs (AMD EPYC, Intel Xeon).", "HSE06 single point, 6 runs (77 to 79 atoms): 13 to 22 s each on 16 vCPUs (AMD EPYC, Intel Xeon)."]}